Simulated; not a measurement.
{"formula": "NbTeSe", "space_group": "P3m1", "property": "optical response and colour of a metal", "method": {"name": "r²SCAN+rVV10", "program": "dft", "known_error": "In our tests on 21 metals, its reflectance near 633 nm missed the measured one by 4 percentage points in the median, but by 19 to 28 in copper, TiN and AuAl₂, and in an earlier test by 38 in VN."}, "notes": ["The spectrum is that of independent particles, without local fields or spin–orbit coupling. The free electrons' damping isn't calculated, but taken as 0.1 eV. The transitions between bands are smeared by 0.1 eV, and their lifetimes, which would smooth peaks and dips, are left out.", "A reflectance is a flat surface's at normal incidence, and the colour is that of its mirror reflection in daylight. They and ε are means over polarisations. The film is free-standing and has that mean ε, and the sunlight is AM1.5G. The sphere is far smaller than the wavelength, and a value for a range is a mean over photon energy. The dip is the lowest clear local minimum from 390 to 750 nm, and its place is only rough.", "Local fields would change ε most for light polarised perpendicular to its layers.", "The lowest plasmon is taken as the first energy at which ε₁ rises through zero with an ε₂ under 2, or under 5 if that zero is sharp. The strongest peak of energy loss can lie far higher. Over 8 eV ε₁ often grazes zero, so the plasmon can be many eV wide, and another zero could have counted. Its energy hasn't been tested against measurement."], "values": {"unscreened_plasma_energy_of_free_electrons_eV": 3.74, "least_unscreened_plasma_energy_over_polarisations_eV": 2.32, "polarisation_of_plasmon_and_onset": "across c", "lowest_plasmon_eV": 19.38, "interband_onset_eV": null, "reflectance_percent": {"450 nm": 34, "550 nm": 33, "633 nm": 38, "650 nm": 39}, "permittivity_at_633_nm": {"ε1": 3.0, "ε2": 7.1}, "dip_in_reflectance": {"wavelength_nm": 520, "reflectance_percent": 32}, "interband_ε2": {"0.5 eV": 27, "0.75 eV": 24, "1 eV": 20, "1.25 eV": 14, "1.5 eV": 9.7, "2 eV": 6.8, "3 eV": 7.6, "5 eV": 10}, "colour_CIELAB": {"L*": 65, "a*": 5, "b*": 0, "C*": 5}, "sunlight_absorbed_by_an_opaque_piece_percent": 56, "daylight_through_a_10_nm_film_percent": 52, "width_of_hyperbolic_range_eV": 0.0, "absorption_of_a_small_sphere_in_water_um2_per_um3": {"400 to 700 nm": 16, "700 to 1350 nm": 7.1}, "mean_interband_ε2_from_800_to_2500_nm": 19}, "structure": {"cell": {"a": 3.589, "c": 6.583}, "sites": [["Nb", "1a", 0, 0, 0], ["Te", "1b", "1/3", "2/3", 0.2863], ["Se", "1c", "2/3", "1/3", 0.7605]], "relaxed_in": "r²SCAN+rVV10", "starting_structure": "a calculated one from the Alexandria database"}, "ground_state": {"method": "r²SCAN+rVV10", "program": "dft", "energy_above_hull_meV_per_atom": 59, "magnetic_order": "none"}, "notes_on_the_results": {"notes": ["The free electrons' plasma energy is 3.74 eV (4.3 across c and 2.3 along c). The plasmon is given for light polarised across c, where the crystal conducts best. That polarisation's ε₁ first rises through zero at 2.05 eV, but with an ε₂ of 8.4 that is too damped to count as a plasmon. The lowest zero that is sharp, or has little loss, is the plasmon at 19.38 eV. By axis, the lowest plasmons are: none under 8 eV (a zero at 2.05 eV is too damped) across c and 0.63 eV along c.", "Up to 8 eV, the mean ε₂ of the transitions between bands has local peaks of 27 at 0.6 eV and 13 at 4.3 eV. For light polarised across c, the ε₂ of the transitions between bands is already over 1 at 0.3 eV, the lowest energy that is looked at, so no onset is given. A clear window, in which it stays under 1 just above the plasmon, is looked for only where the plasmon lies under 5 eV.", "At 633 nm, by axis, ε is −0.75 + 8.7i across c and 10 + 3.8i along c. Depending on the polarisation, it reflects 42% across c and 30% along c, a contrast of 12 points.", "The absorption of a small sphere of it in water has no strong, clear peak between 0.5 and 5 eV, but rises to 40 μm² per μm³ by 5 eV. The sphere's plasmon needs ε₁ near −3.5 and a small ε₂.", "From 0.63 eV to 2.04 eV, ε₁ is negative for one polarisation and positive for another, and that is the widest of several such stretches. But to count as hyperbolic it has to be larger in size than ε₂ in both, and no such range is 0.05 eV wide. Within that stretch it comes nearest at 1.36 eV, where ε is −9.0 + 17i across c and 7.8 + 4.1i along c."]}, "run_times": {"this_property": ["r²SCAN+rVV10 single point with independent-particle optics (3 atoms, 972 k-points, 50 bands, k·p interpolation between the k-points): 52 s on 4 vCPUs (Intel Xeon)."]}}